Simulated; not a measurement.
{"formula": "ZrTiBi", "space_group": "I4/mmm", "property": "surface energy and work function", "of": {"face": "(1 0 1)", "terminations": ["Bi, with Ti at 0.53 Å beneath it as cut", "Zr, with Ti at 0.70 Å beneath it as cut"]}, "method": {"name": "r²SCAN on a slab", "program": "dft"}, "notes": ["The slab's two sides differ, so its energy and stress are their means, and any pair of numbers is in the order of the terminations.", "The slab is bare and stoichiometric. A learned potential (PET-OMat) chose its cut and starting positions, from which r²SCAN relaxed it, with its middle held.", "The values leave out spin–orbit coupling."], "caution": "Some of these results are doubtful; see the notes after them.", "structure": {"cell": {"a": 4.101, "c": 15.692}, "sites": [["Zr", "4e", 0, 0, 0.1757], ["Ti", "4c", 0, 0.5, 0], ["Bi", "4e", 0, 0, 0.367]], "relaxed_in": "r²SCAN", "starting_structure": "a calculated one from the Open Quantum Materials Database", "slab": {"atoms": 36, "thickness_A": 11.9, "surface_cell": {"a": 8.2, "b": 8.36, "gamma": 104.1}}}, "values": {"mean_surface_energy_J_per_m2": null, "work_function_eV": null}, "ground_state": {"method": "r²SCAN", "program": "dft", "energy_above_hull_meV_per_atom": 9, "magnetic_order": "antiferromagnetic"}, "notes_on_the_results": {"notes": ["The slab, or the cell that it's set against, may not have kept the crystal's state of spins and orbitals. So its figures are unreliable, and none is given as a value.", "The cut breaks 15.0 Zr–Bi (2.96 to 3.00 Å), 6.0 Ti–Bi (2.93 Å), 6.0 Ti–Ti (2.89 to 2.91 Å), 6.0 Zr–Ti (3.44 Å) and 6.0 Zr–Zr (3.71 to 3.73 Å) bonds per nm², for the two new faces together.", "The remaining notes are on the crystal's structure and ground state.", "Only some starts reach its moments, and DFT often gives such a metal moments that the real one lacks, so this one's may not be real.", "In its magnetic order, a distortion strains the crystal by up to 0.4%, which is averaged out in the structure that is given."], "on_the_method": {"known_error": "None applies, since it gives no value."}}, "run_times": {"this_property": ["The learned potential PET-OMat, first guess at the structure, which DFT may not use (12 atoms): 8 s on 4 vCPUs (AMD EPYC).", "The learned potential PET-OMat, screening and relaxations of candidate slabs, 3 runs (at most 96 atoms): from 40 s (1 face) to 3.9 min (12 faces) on 16 vCPUs, summing to 7.0 min.", "r²SCAN relaxation in a fixed cell, 7 runs (spin-polarised, cell with vacuum): from 1.8 min (24 atoms, 49 k-points, 6 steps) to 36 min (36 atoms, 25 k-points, 10 steps) on 16 vCPUs (Intel Xeon), summing to 88 min.", "r²SCAN single point, 9 runs (spin-polarised): from 43 s (12 atoms, 1,200 k-points) to 16 min (36 atoms, 49 k-points, cell with vacuum) on 16 vCPUs, summing to 52 min.", "Together these used 39 vCPU-hours.", "These runs were for 6 cuts of its faces together."]}}